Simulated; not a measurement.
{"formula": "Tl3NdDy2Te6", "space_group": "C2/m", "property": "relaxed structure and formation energy", "method": {"name": "r²SCAN+rVV10", "program": "our DFT code"}, "notes": ["A learned potential took the relaxation's first steps, and DFT finished it. No distortion of lower symmetry was looked for, except any that an order of spins or orbitals brings, so the crystal may be unstable against one.", "The values with spin–orbit coupling rest on a further run, with no atom moved. All the others leave it out. In our tests on six compounds, our DFT code and VASP differed by 0.01 eV per atom on average in the coupling's effect on the formation energy.", "The hull is built from a list of measured and predicted phases of these elements, in the same method. Most of those were relaxed by a learned potential and then loosely by DFT, which in a few left the potential's cell as it was.", "A label such as Tl1 counts that element's sites, in the structure's order.", "The formation energy is relative to hcp Tl, double hcp Nd, hcp Dy (taken without spin, though weak 5d moments would lower that metal by about 20 meV per atom in r²SCAN with 4f frozen) and trigonal Te.", "Our list of phases has no other structure of this formula, so none was compared.", "Nd and Dy are calculated as trivalent, with their 4f electrons held in the core, so those moments and levels are left out. Their PAW files are pslibrary's, regenerated with an added f projector that was set by agreement with VASP.", "Holding 4f in the core leaves false steps in formation energy from one lanthanide to the next. The energy above the hull mostly cancels these steps. A frozen 4f shell overstates the lanthanides' contraction. In our r²SCAN tests against measured cells, insulators' volumes were typically 2% too large with Pr or Nd and 1 to 2% too small with Dy to Tm, against 0.5% too large with Y, La or Lu.", "Without spin–orbit coupling, a narrow gap in r²SCAN+rVV10 of a compound of Sb, Te, Hg or Tl can be too wide as well as too narrow.", "With spin–orbit coupling a gap in r²SCAN+rVV10 is usually too narrow, so it needn't be nearer the real one than the gap without.", "Its values with spin–orbit coupling are our DFT code's without it, plus the changes that VASP finds in r²SCAN, since our DFT code can't add it with our PAW files that hold 4f electrons in the core."], "values": {"formation_energy_eV_per_atom": -1.24, "energy_above_hull_meV_per_atom": 2, "band_gap_eV": 0.72, "gap_is_direct": false, "least_direct_gap_eV": 1.42, "density_g_per_cm3": 7.4, "volume_Å3_per_atom": 34.56, "magnetic_order_without_4f_moments": "none", "formation_energy_with_spin_orbit_eV_per_atom": -1.202, "band_gap_with_spin_orbit_eV": 0.6, "least_direct_gap_with_spin_orbit_eV": 1.2, "dimensions_of_bonding": 3, "is_polar": false, "nearest_neighbours_Å": {"Dy–Te": 3.08, "Nd–Te": 3.16, "Tl–Te": 3.39}, "neighbours": {"Tl1": "6 Te (2 at 3.39 and 4 at 3.45 Å) [TlTe₆ octahedron, angles 80 to 100°]", "Tl2": "6 Te (2 at 3.41, 2 at 3.44 and 2 at 3.45 Å) [TlTe₆ octahedron, angles 80 to 101°]", "Nd": "6 Te (2 at 3.16 and 4 at 3.17 Å) [NdTe₆ octahedron]", "Dy": "6 Te (2 at 3.08 and 4 at 3.09 Å) [DyTe₆ octahedron]", "Te1": "2 Dy at 3.08 Å, 1 Nd at 3.16 Å and 3 Tl (1 at 3.39 and 2 at 3.44 Å)", "Te2": "2 Dy at 3.09 Å, 1 Nd at 3.17 Å and 3 Tl (1 at 3.41 and 2 at 3.45 Å)"}, "lowest_mixture_of_other_formulas": [{"formula": "TlDyTe2", "space_group": "R-3m", "share_of_atoms": 0.667, "formation_energy_eV_per_atom": -1.236, "structure_is_from": "the Materials Project"}, {"formula": "TlNdTe2", "space_group": "R-3m", "share_of_atoms": 0.333, "formation_energy_eV_per_atom": -1.254, "structure_is_from": "the Materials Project"}], "energy_above_that_mixture_meV_per_atom": 2}, "structure": {"cell": {"a": 7.697, "b": 13.329, "c": 8.481, "beta": 107.6}, "sites": [["Tl", "2a", 0, 0, 0], ["Tl", "4g", 0, 0.3363, 0], ["Nd", "2d", 0, 0.5, 0.5], ["Dy", "4h", 0, 0.1671, 0.5], ["Te", "4i", 0.2305, 0, 0.7161], ["Te", "8j", 0.2437, 0.3293, 0.7188]], "relaxed_in": "r²SCAN+rVV10", "before_relaxation": {"source": "a calculated one from the Alexandria database", "space_group": "C2/m", "cell": {"a": 7.78, "b": 13.475, "c": 8.584, "beta": 107.57}, "sites": [["Tl", "2a", 0, 0, 0], ["Tl", "4g", 0, 0.3357, 0], ["Nd", "2d", 0, 0.5, 0.5], ["Dy", "4h", 0, 0.167, 0.5], ["Te", "4i", 0.2303, 0, 0.7142], ["Te", "8j", 0.2427, 0.3295, 0.7162]]}}, "notes_on_the_results": {"notes": ["Through its 6 Te, each Tl shares edges with 6 Tl, 2 Nd and 4 Dy, and corners with 2 Nd and 4 Dy. Through its 6 Te, Nd shares edges with 6 Tl and 6 Dy, and corners with 6 Tl. Through its 6 Te, Dy shares edges with 6 Tl, 3 Nd and 3 Dy, and corners with 6 Tl.", "No moments survive from a start with parallel spins.", "The band gap is indirect, from the zone-boundary point k = (0, 0, 0.5) to the zone-boundary point k = (0.5, 0.5, −0.5). The least direct gap lies at a point near k = (0, 0.1, 0.5). Here k is in the reciprocal axes of the conventional cell.", "In VASP's r²SCAN, the gap with spin–orbit coupling is 0.64 eV, against 0.76 eV without it. Its band edges weren't searched for again with spin–orbit coupling, so its gap with that may be too wide."], "on_the_method": {"known_error": "On compounds with a large volume per atom in our tests, it missed measured formation enthalpies by 0.06 eV per atom and volumes by 1.7% on average. Its competing phases and elements may have used any of our builds. Put on one zero, their energies agreed within 0.13 meV per atom in nine of ten, but about one magnetic run in fifty ended in another state."}}, "run_times": {"relaxation_and_ground_state": ["The learned potential PET-OMat, first guess at the structure, which DFT may not use (12 atoms): 10 s on 4 vCPUs (Intel Xeon).", "Our DFT code, r²SCAN+rVV10 single point (12 atoms, 3×3×3 k-mesh, spin-polarised): 39 s on 4 vCPUs (Intel Xeon).", "Our DFT code, r²SCAN+rVV10 relaxation, 2 runs (12 atoms): 8 s (3×3×3 k-mesh, 6 steps) and 18 s (100 k-points, 2 steps) on 16 vCPUs (Intel Xeon).", "Our DFT code, r²SCAN+rVV10 single point with band energies, 3 runs (12 atoms, 63 k-points): from 11 s (bands at 17 k-points) to 22 s (bands at 119 k-points) on 16 vCPUs (Intel Xeon), summing to 46 s."]}}